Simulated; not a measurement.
{"formula": "SrPdSn", "space_group": "C2/m", "property": "Mössbauer parameters", "of": {"nucleus": "119Sn"}, "method": {"name": "r²SCAN", "program": "dft", "known_error": "In our tests its isomer shifts missed 27 measured ones by 0.12 mm/s on average, and its splittings were typically a quarter off, and too large for tin(II)."}, "notes": ["The parameters are for atoms at rest. Velocities are for the γ ray of 23.87 keV. The splitting has the sign of eQVzz, for the excited level's tabulated quadrupole moment Q of −132 mb (Stone, IAEA, INDC(NDS)-0833, 2021).", "The isomer shift is against CaSnO₃ or SnO₂, from the density at the nucleus by a straight line that is fitted to the measured shifts of 27 sites. How well it ranks similar crystals hasn't been tested.", "Spin–orbit coupling is left out, which can move the gradients at and beside Sn. In our tests it moved some heavy elements' by next to nothing, and Bi's in Bi₂Se₃ by over half.", "Where the asymmetry is near 1, the signs and Vzz's axis say little."], "structure": {"cell": {"a": 12.043, "b": 4.701, "c": 5.741, "beta": 99.6}, "sites": [["Sr", "4i", 0.1185, 0, 0.3216], ["Pd", "4i", 0.2025, 0, 0.8656], ["Sn", "4i", 0.4027, 0, 0.1713]], "relaxed_in": "r²SCAN", "starting_structure": "a calculated one from the Alexandria database"}, "values": {"sites": {"Sn": {"isomer_shift_mm_per_s": 1.96, "quadrupole_splitting_mm_per_s": -1.49, "Vzz_1e21_V_per_m2": 15.7, "asymmetry": 0.96, "Vzz_axis": "at 79° to its shortest bond (to Pd)"}}}, "ground_state": {"method": "r²SCAN", "program": "dft", "energy_above_hull_meV_per_atom": 21, "magnetic_order": "none"}, "notes_on_the_results": {"notes": ["By Löwdin's projections, Sn's valence shell holds 1.38 s and 2.88 p electrons, of which the p orbital along the axis of Vzz holds 0.87 electrons, and the two across it 1.00 each on average. These counts move charge from anions to cations, so they compare only between sites with like neighbours, and to about 0.03 electron. In our tests an imbalance of under 0.2 electron followed the gradient poorly. In a few test crystals an s electron was worth about +3.6 mm/s of shift, and a p electron −0.4.", "The remaining notes are on the crystal's structure and ground state.", "The crystal lies 21 meV per atom above another structure of this formula, one from Alexandria in space group P2_1/c."]}, "run_times": {"this_property": ["r²SCAN single point with electric field gradients, 2 runs (6 atoms): 21 s (1,200 k-points) and 38 s (2,592 k-points) on 16 vCPUs (Intel Xeon).", "r²SCAN single point (6 atoms, 576 k-points): 47 s on 4 vCPUs (Intel Xeon).", "Together these used 19 vCPU-minutes."]}}